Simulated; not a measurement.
{"formula": "RbAgCoBr5", "space_group": "C2/c", "property": "relaxed structure and formation energy", "method": {"name": "r²SCAN+U+rVV10 (U = 2.3 eV on Co)", "program": "dft", "known_error": "On oxides and halides with a U in our tests, it missed measured formation enthalpies by 0.03 eV per atom and volumes by 2% on average. Its competing phases and elements may have used any of our builds. Put on one zero, their energies agreed within 0.13 meV per atom in nine of ten, but about one magnetic run in fifty ended in another state."}, "notes": ["The hull is built from a list of measured and predicted phases of these elements, in the same method. Most of those were relaxed by a learned potential and then loosely by DFT, which in a few left the potential's cell as it was.", "The energies of the metals with a U, and of O₂, F₂ and Cl₂, each have a shift that is fitted to measured formation enthalpies.", "A label such as Br1 counts that element's sites, in the structure's order.", "The formation energy is relative to bcc Rb, fcc Ag, Co's fitted energy and solid Br₂.", "Our list of phases has no other structure of this formula, so none was compared.", "Its gap is called direct or indirect in the zone of the magnetic cell, which is twice as large as the crystal's primitive cell and folds its bands.", "In our tests on five chlorides and bromides, the gap in r²SCAN with a U was up to 1.5 eV too narrow.", "r²SCAN+U+rVV10 can choose the wrong magnetic order, or give one to a crystal that really has none."], "caution": "Some of these results are doubtful; see the notes after them.", "values": {"formation_energy_eV_per_atom": -0.85, "energy_above_hull_meV_per_atom": 59, "band_gap_eV": 0.18, "gap_is_direct": false, "least_direct_gap_eV": 0.19, "density_g_per_cm3": 4.32, "volume_Å3_per_atom": 31.33, "magnetic_order": "antiferromagnetic", "kind_of_order_is_decided_in_this_method": true, "net_moment_μB_per_formula_unit": 0.0, "dimensions_of_bonding": 3, "is_polar": false, "nearest_neighbours_Å": {"Co–Br": 2.4, "Ag–Br": 2.53, "Rb–Br": 3.4}, "neighbours": {"Rb": "9 Br at 3.40 to 3.80 Å", "Ag": "6 Br (2 at 2.53, 2 at 2.65 and 2 at 3.12 Å) [AgBr₆ octahedron, uneven bonds, angles 83 to 97°]", "Co": "4 Br (2 at 2.40 and 2 at 2.43 Å) [CoBr₄ tetrahedron, angles 103 to 114°]", "Br1": "2 Ag at 2.53 Å (135° apart) and 1 Rb at 3.41 Å", "Br2": "1 Co at 2.43 Å, 1 Ag at 2.65 Å (Co–Br–Ag 117°) and 2 Rb at 3.40 and 3.78 Å", "Br3": "1 Co at 2.40 Å, 1 Ag at 3.12 Å and 2 Rb at 3.40 and 3.80 Å"}, "lowest_mixture_of_other_formulas": [{"formula": "RbAgBr3", "space_group": "Pm-3m", "share_of_atoms": 0.625, "formation_energy_eV_per_atom": -1.045, "structure_is_by_analogy": true}, {"formula": "CoBr2", "space_group": "P-3m1", "share_of_atoms": 0.375, "formation_energy_eV_per_atom": -0.68}], "energy_above_that_mixture_meV_per_atom": 59}, "structure": {"cell": {"a": 9.487, "b": 12.063, "c": 9.362, "beta": 110.62}, "sites": [["Rb", "4e", 0, 0.3635, 0.25], ["Ag", "4a", 0, 0, 0], ["Co", "4e", 0, 0.6982, 0.25], ["Br", "4e", 0, 0.0806, 0.25], ["Br", "8f", 0.1252, 0.1926, 0.6112], ["Br", "8f", 0.1773, 0.4096, 0.9481]], "relaxed_in": "r²SCAN+U+rVV10 (U = 2.3 eV on Co)", "before_relaxation": {"source": "a calculated one from the Alexandria database", "space_group": "C2/c", "cell": {"a": 9.771, "b": 12.88, "c": 9.415, "beta": 110.07}, "sites": [["Rb", "4e", 0, 0.35, 0.25], ["Ag", "4a", 0, 0, 0], ["Co", "4e", 0, 0.6859, 0.25], ["Br", "4e", 0, 0.0825, 0.25], ["Br", "8f", 0.1181, 0.2072, 0.6252], ["Br", "8f", 0.1661, 0.4181, 0.9338]]}}, "notes_on_the_results": {"notes": ["DFT reaches this structure both by itself and after a learned potential has taken the relaxation's first steps. No distortion of lower symmetry was looked for, except any that an order of spins or orbitals brings, so the crystal may be unstable against one.", "Through its 6 Br, Ag shares corners with 2 Ag (Ag–Br–Ag 135°) and 4 Co. Through its 4 Br, Co shares corners with 4 Ag. That count leaves out Rb.", "Occupations of the d shells' natural orbitals, out of 1 for each spin, with U = 2.3 eV on Co: Co, majority 1.00 × 4, 0.99 and minority 0.99 × 2, 0.13 × 2, 0.10.", "The electrons with a U may settle in several states, and this is the lowest that a search found in this cell."]}, "run_times": {"relaxation_and_ground_state": ["The learned potential PET-OMat, first guess at the structure, which DFT may not use (16 atoms): 10 s on 4 vCPUs (AMD EPYC).", "r²SCAN+U+rVV10 single point, 2 runs (16 atoms, 18 k-points, spin-polarised): 35 to 36 s each on 4 vCPUs (Intel Xeon).", "r²SCAN+U+rVV10 single point, 21 runs: from 6 s (16 atoms, 3×3×3 k-mesh, spin-polarised) to 2.9 min (32 atoms, 96 k-points, spin-polarised) on 16 vCPUs, summing to 10 min.", "r²SCAN+U+rVV10 search for the lowest filling of the orbitals, 3 runs (spin-polarised, light settings): from 2.2 min (32 atoms, 4 k-points) to 4.4 min (16 atoms, 9 k-points) on 4 vCPUs (Intel Xeon), summing to 10 min.", "r²SCAN+U+rVV10 relaxation, 4 runs (16 atoms, spin-polarised): from 18 s (84 k-points, 2 steps) to 76 s (84 k-points, 8 steps) on 16 vCPUs (Intel Xeon), summing to 2.3 min.", "r²SCAN+U+rVV10 single point with band energies, 2 runs (32 atoms, 96 k-points, spin-polarised): 4.6 min (bands at 34 k-points) and 5.4 min (bands at 78 k-points) on 16 vCPUs (Intel Xeon).", "Together these used 6.8 vCPU-hours."]}}